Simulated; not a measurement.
{"formula": "Mg2Cu", "space_group": "Fddd", "property": "relaxed structure and ground state", "method": {"name": "r²SCAN0", "program": "dft", "in_general": "The crystal is relaxed with density functional theory in a plane-wave PAW code, using r²SCAN0, a hybrid of r²SCAN with a quarter of exact exchange, with spin. DFT starts from a learned potential's guess (PET-MAD or PET-OMat) where that lies near the starting structure, and from the starting structure too where the guess goes far. A few collinear magnetic orders are tried wherever a moment survives, and the relaxation keeps the starting symmetry unless such an order lowers it. All this is at 0 K, for perfectly ordered crystals, without zero-point energy, spin–orbit coupling, a Hubbard U or long-range dispersion forces. Here r²SCAN relaxes each crystal first and searches its magnetic orders. r²SCAN0 then relaxes it again on a coarser k-mesh, and its energy is corrected to the usual mesh by the change that r²SCAN shows between the two. In HSE06, where we tested it, that leaves an error of about 2 meV per atom in an insulator, and up to 20 in a metal. Where both functionals give a crystal no moments and a gap of over 0.15 eV, and r²SCAN shows that the coarser mesh displaces its structure, that is corrected in the same way."}, "notes": ["r²SCAN0 began from r²SCAN's result, and ran on a coarser k-mesh. Its energy is corrected to the usual mesh by the change that r²SCAN shows between the two, which in a metal leaves it uncertain by 5 to 20 meV per atom."], "values": {"volume_Å3_per_atom": 17.91, "density_g_per_cm3": 3.47, "formation_energy_eV_per_atom": -0.114, "band_gap_eV": 0.0, "magnetic_order": "none"}, "structure": {"origin_choice": 2, "cell": {"a": 5.247, "b": 9.011, "c": 18.179}, "sites": [["Mg", "16f", 0.125, 0.2906, 0.125], ["Mg", "16g", 0.125, 0.125, 0.5405], ["Cu", "16g", 0.125, 0.125, 0.2516]], "relaxed_in": "r²SCAN0", "starting_structure": "a measured one from the Crystallography Open Database", "before_relaxation": {"space_group": "Fddd", "origin_choice": 2, "cell": {"a": 5.284, "b": 9.07, "c": 18.25}, "sites": [["Mg", "16f", 0.125, 0.286, 0.125], ["Mg", "16g", 0.125, 0.125, 0.536], ["Cu", "16g", 0.125, 0.125, 0.253]]}}, "measured": ["Measured at an unlisted temperature: a = 5.284 Å, b = 9.070 Å and c = 18.250 Å (Zeitschrift für Metallkunde 42, 321, 1951; COD 1525235). The relaxed volume is 1.7% smaller. In the measured cell, the relaxed fractional coordinates put every atom within 0.09 Å of its measured place."], "notes_on_the_results": {"notes": ["Relaxed Mg₂Cu: space group Fddd, 12 atoms in the primitive cell, 17.91 Å³ per atom, 3.47 g/cm³", "Neighbours: Mg1 has 4 Cu (2 at 2.71 and 2 at 2.74 Å) and 11 Mg at 2.98 to 3.39 Å. Mg2 has 4 Cu (2 at 2.70 and 2 at 2.73 Å) and 11 Mg at 2.99 to 3.39 Å. Cu has 2 Cu at 2.61 Å and 8 Mg at 2.70 to 2.74 Å.", "Formation energy: −0.114 eV per atom, from hcp Mg (space group P6_3/mmc) and fcc Cu (space group Fm-3m).", "Magnetism: no moments. No lower state with moments came from a search in r²SCAN.", "r²SCAN had relaxed the crystal to 17.74 Å³ per atom.", "Band gap (r²SCAN0): none, so it is a metal."]}, "run_times": {"this_calculation": ["r²SCAN single point, 6 runs (12 atoms): from 10 s (75 k-points) to 30 s (396 k-points) on 4 vCPUs, summing to 2.3 min.", "r²SCAN single point (12 atoms, 448 k-points): 12 s on 16 vCPUs (Intel Xeon).", "r²SCAN relaxation, 2 runs (12 atoms, 4 steps): 7 s (192 k-points) and 21 s (448 k-points) on 16 vCPUs.", "r²SCAN0 relaxation (12 atoms, 75 k-points, 4 steps): 2.5 min on 16 vCPUs (AMD EPYC).", "Together these used 61 vCPU-minutes."]}}